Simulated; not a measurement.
{"formula": "NbCoSb", "space_group": "F-43m", "property": "vacancy", "of": {"defect": "Nb vacancy", "charge": 0}, "method": {"name": "r²SCAN supercell, relaxed in a fixed cell", "program": "dft", "known_error": "In 25 pure metals the vacancy's energy was 0.3 eV from the measured one on average and up to 1.1 eV off; no alloy or metallic compound was checked, and of magnetic compounds only two oxides, whose O vacancies were 0.3 and 0.9 eV too high."}, "notes": ["It is in a ferromagnetic supercell of 48 atoms that repeats every 10.3 Å.", "The values leave out spin–orbit coupling.", "The remaining notes are on the crystal's structure and ground state.", "r²SCAN puts the magnetic metals Cr, Fe and Co too low in energy beside many of their compounds, so one that has been made can seem unstable, most of all where that element is among its competing phases.", "r²SCAN can give a metal moments that are too large, or that the real one lacks, and can choose the wrong order."], "structure": {"cell": {"a": 5.947}, "sites": [["Nb", "4a", 0, 0, 0], ["Co", "4c", 0.25, 0.25, 0.25], ["Sb", "4b", 0.5, 0.5, 0.5]], "relaxed_in": "r²SCAN", "starting_structure": "a calculated one from the Materials Project"}, "values": {"formation_energy_with_its_atom_put_in_its_element_eV": -2.1, "the_same_with_no_atom_moved_eV": -0.88, "element_as": "bcc Nb (space group Im-3m)", "change_of_net_moment_muB": null}, "ground_state": {"method": "r²SCAN", "program": "dft", "energy_above_hull_meV_per_atom": 159, "magnetic_order": "ferromagnetic"}, "notes_on_the_results": {"notes": ["Since its energy is below zero, the perfect crystal would give up some Nb to the element.", "Relaxing moves the nearest atoms: 4 Co by 0.20 Å outwards; 6 Sb by 0.13 Å inwards.", "A learned potential (PET-OMat) gave DFT its first guess, and found no other low minimum by pushing the atoms around this vacancy.", "The net moment changed by −7.7 μB, which is so much that the whole supercell's magnetisation has probably changed. So it isn't given as the vacancy's own, and the energy includes any such change."]}, "run_times": {"this_property": ["The learned potential PET-OMat, relaxations of a supercell with a vacancy (47 atoms, 1 defect position): 46 s on 16 vCPUs (AMD EPYC).", "r²SCAN relaxation in a fixed cell, 3 runs (3×3×3 k-mesh, spin-polarised, 4 steps): from 37 s to 55 s (both of those: 47 atoms) on 16 vCPUs, summing to 2.4 min.", "r²SCAN single point, 2 runs (3 atoms, spin-polarised): 4 s (432 k-points) and 9 s (3,456 k-points) on 4 vCPUs (AMD EPYC 9R45).", "r²SCAN single point, 2 runs (47 atoms, spin-polarised): 92 s (3×3×3 k-mesh) and 4.9 min (6×6×6 k-mesh) on 16 vCPUs (Intel Xeon).", "Together these used 2.6 vCPU-hours.", "Its runs, timed or not, include those on the perfect crystal, but not any shared ones behind its element's energy."]}}